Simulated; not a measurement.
{"formula": "Sc5Ti5Sn6", "space_group": "Amm2", "property": "electric field gradients and quadrupole couplings", "method": {"name": "r²SCAN", "program": "dft", "known_error": "In our tests on 74 crystals, none a known magnet or with a U, 83 quadrupole couplings lay typically 10% from the measured ones, but small ones can be far off, and in four salts with nearly degenerate d orbitals Fe's Mössbauer splittings were mostly 1.6 to 3 times too large."}, "notes": ["The gradients are for atoms at rest. Vzz is the tensor's principal value of largest size. A coupling is the size of eQVzz/h, for the isotope's tabulated quadrupole moment Q (Stone, IAEA, INDC(NDS)-0833, 2021). A site's number counts its element's sites in the structure's order.", "Spin–orbit coupling is left out, which can move the gradients at and beside Sn. In our tests it moved some heavy elements' by next to nothing, and Bi's in Bi₂Se₃ by over half.", "The gradients are those of the magnetic state, whose order, uneven filling of the orbitals or slight distortion can give a site a gradient or an asymmetry that the structure's symmetry forbids. Where it makes a site's atoms differ, the largest is given. An NQR line leaves out the hyperfine field of that order, which would split it.", "The remaining notes are on the crystal's structure and ground state.", "r²SCAN can give a metal moments that are too large, or that the real one lacks, and can choose the wrong order."], "structure": {"cell": {"a": 5.703, "b": 14.241, "c": 8.309}, "sites": [["Sc", "2a", 0, 0, 0], ["Sc", "4d", 0, 0.1188, 0.3645], ["Sc", "4e", 0.5, 0.1198, 0.1268], ["Ti", "2b", 0.5, 0, 0.4928], ["Ti", "8f", 0.2512, 0.1672, 0.7455], ["Sn", "2a", 0, 0, 0.6412], ["Sn", "2b", 0.5, 0, 0.8457], ["Sn", "4d", 0, 0.1992, 0.0463], ["Sn", "4e", 0.5, 0.1952, 0.4455]], "relaxed_in": "r²SCAN", "starting_structure": "a guess, made by putting other elements into another crystal's structure, and relaxing or resizing it with learned potentials"}, "values": {"sites": {"Sc1": {"Vzz_1e21_V_per_m2": -1.49, "asymmetry": 0.11, "Vzz_axis": "along b (towards a neighbouring Sn)", "isotope": "45Sc", "quadrupole_coupling_size_MHz": 7.93, "highest_NQR_line_MHz": 1.7}, "Sc2": {"Vzz_1e21_V_per_m2": -1.31, "asymmetry": 0.31, "Vzz_axis": "towards a neighbouring Sn", "isotope": "45Sc", "quadrupole_coupling_size_MHz": 6.96, "highest_NQR_line_MHz": 1.48}, "Sc3": {"Vzz_1e21_V_per_m2": -1.36, "asymmetry": 0.06, "Vzz_axis": "towards a neighbouring Sn", "isotope": "45Sc", "quadrupole_coupling_size_MHz": 7.25, "highest_NQR_line_MHz": 1.55}, "Ti1": {"Vzz_1e21_V_per_m2": -2.54, "asymmetry": 0.1, "isotope": "49Ti", "quadrupole_coupling_size_MHz": 15.2, "highest_NQR_line_MHz": 3.24}, "Ti2": {"Vzz_1e21_V_per_m2": -2.5, "asymmetry": 0.28, "isotope": "49Ti", "quadrupole_coupling_size_MHz": 14.9, "highest_NQR_line_MHz": 3.17}, "Sn1": {"Vzz_1e21_V_per_m2": 13.8, "asymmetry": 0.2}, "Sn2": {"Vzz_1e21_V_per_m2": 10.4, "asymmetry": 0.43}, "Sn3": {"Vzz_1e21_V_per_m2": 11.8, "asymmetry": 0.26}, "Sn4": {"Vzz_1e21_V_per_m2": 11.7, "asymmetry": 0.34}}}, "ground_state": {"method": "r²SCAN", "program": "dft", "energy_above_hull_meV_per_atom": 6, "magnetic_order": "ferromagnetic"}, "notes_on_the_results": {"notes": ["At Ti1, Ti2, Sn1, Sn2, Sn3 and Sn4, a coarser mesh of k-points may change the gradient by up to a quarter, or by 0.04 × 10²¹ V/m² where it is small."]}, "run_times": {"this_property": ["r²SCAN single point with electric field gradients, 2 runs (16 atoms, spin-polarised): 2.2 min (288 k-points) and 3.7 min (576 k-points) on 16 vCPUs (AMD EPYC)."]}}